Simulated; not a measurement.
{"formula": "MgZnSeS", "space_group": "P3m1", "property": "band gap under pressure", "method": {"name": "r²SCAN, from cells of slightly less and more volume with the shape and atoms relaxed, at 0 K", "program": "dft", "known_error": "In our tests of r²SCAN on nine mostly stiff crystals without moments, the gap's dE/d ln V was on average 1.0 eV from the measured one and its dE/dP 7 meV per GPa, though a soft crystal's error per GPa can be many times that."}, "notes": ["The remaining notes are on the crystal's structure and ground state.", "The gap in r²SCAN is typically 20 to 30% too narrow, by our tests."], "structure": {"cell": {"a": 4.017, "c": 6.525}, "sites": [["Mg", "1a", 0, 0, 0], ["Zn", "1b", "1/3", "2/3", 0.4746], ["Se", "1a", 0, 0, 0.6025], ["S", "1b", "1/3", "2/3", 0.116]], "relaxed_in": "r²SCAN", "starting_structure": "a calculated one, made by putting other elements into a structure from the Materials Project or the Crystallography Open Database and relaxing it with the learned potential PET-OMat"}, "values": {"gap_slope_with_pressure_meV_per_GPa": 69.0, "gap_slope_with_log_volume_eV": -4.26, "least_direct_gap_slope_with_log_volume_eV": -4.26, "hydrostatic_bulk_modulus_GPa": 61.7}, "ground_state": {"method": "r²SCAN", "program": "dft", "energy_above_hull_meV_per_atom": 24, "band_gap_eV": 2.58, "magnetic_order": "none"}, "notes_on_the_results": {"notes": ["With 2% less and more volume (steps of 0.02 in ln V), and the shape and atoms relaxed, the pressure changes by +1.29 and −1.18 GPa, which is a bulk modulus of 61.7 GPa. Each 1% of volume changes a by 0.33% and c by 0.33%.", "The r²SCAN gap changes by +86 meV when squeezed and by −85 meV when stretched, so dE/d ln V is −4.26 eV and dE/dP is 69.0 meV per GPa.", "The gap stays direct, so the least direct gap has nearly the same slope."]}, "run_times": {"this_property": ["r²SCAN relaxation in a fixed cell, 5 runs (4 atoms, 450 k-points): from 13 s (2 steps) to 34 s (4 steps) on 4 vCPUs (AMD EPYC), summing to 1.9 min.", "r²SCAN single point with band energies, 3 runs (4 atoms, 144 k-points): from 9 s (bands at 51 k-points) to 10 s (bands at 46 k-points) on 4 vCPUs (AMD EPYC), summing to 28 s.", "Together these used 9.5 vCPU-minutes."]}}